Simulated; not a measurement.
{"formula": "Ba6As2PTe", "space_group": "P2_1/c", "property": "Bader charges", "method": {"name": "r²SCAN+rVV10, with Bader's analysis of the density", "program": "our DFT code", "known_error": "In our tests on over 100 crystals, our DFT code's and VASP's mean charges of an element differed by 0.01 e in the median, and by about 0.3 e at most, in perchlorates, where our DFT code's match a calculation with all the electrons."}, "notes": ["Sites are numbered by element in the order of the structure's list, and are given only where an element's atoms differ by 0.05 e or more.", "A Bader charge is not an oxidation state: in a salt it's usually smaller, and in an alloy it also counts how the atoms share the space.", "Our own script averages the atoms' charges, and gives any maximum of the density on a bond between two like atoms of a non-metal or metalloid to those atoms.", "Electrons between the atoms, as in an electride, count as an atom's unless the density has a maximum there.", "The values leave out spin–orbit coupling."], "caution": "The crystal's structure or ground state is in some doubt; see the notes after the results.", "values": {"mean_charges_e": {"Ba": 1.22, "As": -1.94, "P": -1.93, "Te": -1.5}, "charges_of_unlike_sites_e": {"Ba1": 1.25, "Ba2": 1.23, "Ba3": 1.17}, "mean_basin_volumes_Å3": {"Ba": 35.0, "As": 54.6, "P": 43.1, "Te": 55.0}}, "structure": {"cell": {"a": 7.944, "b": 8.794, "c": 14.255, "beta": 123.06}, "sites": [["Ba", "4e", 0.0814, 0.1955, 0.4166], ["Ba", "4e", 0.2185, 0.676, 0.4104], ["Ba", "4e", 0.4019, 0.0703, 0.2368], ["As", "4e", 0.1963, 0.0998, 0.7451], ["P", "2a", 0, 0, 0], ["Te", "2d", 0.5, 0, 0.5]], "relaxed_in": "r²SCAN+rVV10", "starting_structure": "a calculated one from the Alexandria database"}, "ground_state": {"method": "r²SCAN+rVV10", "program": "our DFT code", "energy_above_hull_meV_per_atom": 125, "magnetic_order": "ferromagnetic", "kind_of_order_is_decided_in_this_method": false}, "notes_on_the_results": {"notes": ["The remaining notes are on the crystal's structure and ground state.", "The magnetic order is undecided, since a rougher run with opposed spins, which are slight within the atomic spheres, ended near or below parallel spins and wasn't followed up. DFT often gives a metal weak moments that the real one lacks, so this one's may not be real."]}, "run_times": {"this_property": ["Our DFT code, r²SCAN+rVV10 single point with Bader charges (20 atoms, 120 k-points, spin-polarised): 2.7 min on 16 vCPUs (Intel Xeon)."]}}